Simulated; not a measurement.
{"formula": "Zr4Si3Sb5", "space_group": "P-4m2", "property": "electric field gradients and quadrupole couplings", "method": {"name": "r²SCAN", "program": "dft", "known_error": "In our tests on 74 crystals, 83 quadrupole couplings of various elements lay typically 10% from the measured ones, and within 25% four times in five, though small ones can be far off."}, "notes": ["The gradients are for atoms at rest. Vzz is the tensor's principal value of largest size. A coupling is the size of eQVzz/h, for the isotope's tabulated quadrupole moment Q (Stone, IAEA, INDC(NDS)-0833, 2021). A site's number counts its element's sites in the structure's order.", "Spin–orbit coupling is left out, which can move the gradients at and beside Sb. In our tests it moved some heavy elements' by next to nothing, and Bi's in Bi₂Se₃ by over half."], "caution": "Some of these results are doubtful; see the notes after them.", "structure": {"cell": {"a": 3.84, "c": 17.342}, "sites": [["Zr", "2g", 0, 0.5, 0.1215], ["Zr", "2g", 0, 0.5, 0.6282], ["Si", "1a", 0, 0, 0], ["Si", "1b", 0.5, 0.5, 0], ["Si", "1c", 0.5, 0.5, 0.5], ["Sb", "1d", 0, 0, 0.5], ["Sb", "2g", 0, 0.5, 0.3019], ["Sb", "2g", 0, 0.5, 0.8108]], "relaxed_in": "r²SCAN", "starting_structure": "a calculated one from the Materials Project"}, "values": {"sites": {"Zr1": {"Vzz_1e21_V_per_m2": -2.5, "asymmetry": 0.01, "isotope": "91Zr", "quadrupole_coupling_size_MHz": 10.6, "highest_NQR_line_MHz": 3.19}, "Zr2": {"Vzz_1e21_V_per_m2": 1.01, "asymmetry": 0.54, "isotope": "91Zr", "quadrupole_coupling_size_MHz": 4.29, "highest_NQR_line_MHz": 1.22}, "Si1": {"Vzz_1e21_V_per_m2": -6.36, "asymmetry": 0.0}, "Si2": {"Vzz_1e21_V_per_m2": -6.39, "asymmetry": 0.0}, "Si3": {"Vzz_1e21_V_per_m2": -6.27, "asymmetry": 0.0}, "Sb1": {"Vzz_1e21_V_per_m2": -27.9, "asymmetry": 0.0, "Vzz_axis": "along c", "isotope": "121Sb", "quadrupole_coupling_size_MHz": 366, "highest_NQR_line_MHz": 110}, "Sb2": {"Vzz_1e21_V_per_m2": 4.25, "asymmetry": 0.09, "Vzz_axis": "along c (towards a neighbouring Zr)", "isotope": "121Sb", "quadrupole_coupling_size_MHz": 55.8, "highest_NQR_line_MHz": 16.7}, "Sb3": {"Vzz_1e21_V_per_m2": 10.9, "asymmetry": 0.02, "Vzz_axis": "along c (towards a neighbouring Zr)", "isotope": "121Sb", "quadrupole_coupling_size_MHz": 143, "highest_NQR_line_MHz": 42.8}}}, "ground_state": {"method": "r²SCAN", "program": "dft", "energy_above_hull_meV_per_atom": 27, "magnetic_order": "none"}, "notes_on_the_results": {"notes": ["At Sb2, a coarser mesh of k-points changes the gradient by 7%.", "By Löwdin's projections, Sb1's p orbital along the axis of Vzz holds 1.32 electrons, and the two across it 1.01 each on average; Sb2's p orbital along the axis of Vzz holds 1.16 electrons, and the two across it 1.17 each on average; Sb3's p orbital along the axis of Vzz holds 1.11 electrons, and the two across it 1.18 each on average. These counts move charge from anions to cations, so they compare only between sites with like neighbours, and to about 0.03 electron. In our tests such counts followed large changes of a gradient, but not always those of about 10%.", "At Zr1, Zr2, Si1, Si2 and Si3, a coarser mesh of k-points may change the gradient by up to a quarter, or by 0.04 × 10²¹ V/m² where it is small."]}, "run_times": {"this_property": ["r²SCAN single point with electric field gradients (12 atoms, 864 k-points): 17 s on 16 vCPUs (AMD EPYC).", "r²SCAN single point with electric field gradients (12 atoms, 324 k-points): 27 s on 4 vCPUs (AMD EPYC).", "r²SCAN single point (12 atoms, 324 k-points): 40 s on 4 vCPUs (AMD EPYC).", "Together these used 9.0 vCPU-minutes."]}}